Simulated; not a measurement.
{"formula": "CuTaNbS4", "space_group": "P3m1", "property": "relaxed structure and formation energy", "method": {"name": "r²SCAN+rVV10", "program": "dft", "known_error": "On layered crystals in our tests, it missed measured formation enthalpies by 0.08 eV per atom and volumes by 1.9% on average. Its competing phases and elements may have used one too. Put on one zero, their energies agreed within 0.13 meV per atom in nine of ten, but about one magnetic run in fifty ended in another state."}, "notes": ["A learned potential took the relaxation's first steps, and DFT finished it. No distortion of lower symmetry was looked for, except any that an order of spins or orbitals brings, so the crystal may be unstable against one.", "The values with spin–orbit coupling rest on a further run, with no atom moved. All the others leave it out.", "The hull is built from a list of measured and predicted phases of these elements, in the same method. Most of those were relaxed by a learned potential and then loosely by DFT, which in a few left the potential's cell as it was.", "In our tests the cohesive energies of 22 transition metals missed by 0.4 eV per atom on average, and a compound carries its elements' errors in proportion.", "The states at the Fermi level are averaged over about 0.1 eV.", "A label such as S1 counts that element's sites, in the structure's order.", "The formation energy is relative to fcc Cu, bcc Ta, bcc Nb and orthorhombic S₈.", "Our list of phases has no other structure of this formula, so none was compared."], "values": {"formation_energy_eV_per_atom": -1.093, "energy_above_hull_meV_per_atom": 32, "cohesive_energy_eV_per_atom": 5.6, "band_gap_eV": 0.0, "states_at_fermi_level_per_eV_per_atom": 0.32, "unenhanced_sommerfeld_coefficient_mJ_per_K2_per_mol_of_atoms": 0.76, "density_g_per_cm3": 6.25, "volume_Å3_per_atom": 17.67, "magnetic_order": "none", "formation_energy_with_spin_orbit_eV_per_atom": -1.091, "band_gap_with_spin_orbit_eV": 0.0, "states_at_fermi_level_with_spin_orbit_per_eV_per_atom": 0.32, "dimensions_of_bonding": 2, "is_polar": true, "nearest_neighbours_Å": {"Cu–S": 2.18, "Ta–S": 2.45, "Nb–S": 2.46}, "neighbours": {"Cu": "4 S (1 at 2.18 and 3 at 2.31 Å) and 1 Nb at 2.86 Å [CuS₄, with angles of 93 and 123°]", "Ta": "6 S (3 at 2.45 and 3 at 2.49 Å) and 6 Ta at 3.36 Å [TaS₆ trigonal prism]", "Nb": "6 S (3 at 2.46 and 3 at 2.52 Å), 1 Cu at 2.86 Å and 6 Nb at 3.36 Å [NbS₆ trigonal prism]", "S1": "1 Cu at 2.18 Å and 3 Ta at 2.49 Å", "S2": "3 Ta at 2.45 Å", "S3": "3 Nb at 2.46 Å", "S4": "3 Cu at 2.31 Å and 3 Nb at 2.52 Å"}, "shortest_distances_of_other_pairs_Å": {"Cu–Cu": 3.36}, "lowest_mixture_of_other_formulas": [{"formula": "Cu2Nb3S6", "space_group": "Cmc2_1", "share_of_atoms": 0.524, "formation_energy_eV_per_atom": -1.112, "structure_is_from": "our own calculations"}, {"formula": "CuTa3S6", "space_group": "Cmc2_1", "share_of_atoms": 0.476, "formation_energy_eV_per_atom": -1.14, "structure_is_from": "our own calculations"}], "energy_above_that_mixture_meV_per_atom": 32}, "structure": {"cell": {"a": 3.358, "c": 12.668}, "sites": [["Cu", "1a", 0, 0, 0], ["Ta", "1b", "1/3", "2/3", 0.2951], ["Nb", "1a", 0, 0, 0.7744], ["S", "1a", 0, 0, 0.1723], ["S", "1a", 0, 0, 0.414], ["S", "1b", "1/3", "2/3", 0.6543], ["S", "1b", "1/3", "2/3", 0.9015]], "relaxed_in": "r²SCAN+rVV10", "before_relaxation": {"source": "a calculated one, made by putting other elements into a structure from the Materials Project or the Crystallography Open Database and relaxing it with the learned potential PET-OMat", "space_group": "P3m1", "cell": {"a": 3.378, "c": 13.356}, "sites": [["Cu", "1a", 0, 0, 0], ["Ta", "1b", "1/3", "2/3", 0.2823], ["Nb", "1a", 0, 0, 0.7826], ["S", "1a", 0, 0, 0.1653], ["S", "1a", 0, 0, 0.3958], ["S", "1b", "1/3", "2/3", 0.6673], ["S", "1b", "1/3", "2/3", 0.9036]]}}, "notes_on_the_results": {"notes": ["Through its 4 S, Cu shares a face with 1 Nb, and corners with 6 Cu (Cu–S–Cu 93°), 3 Ta and 6 Nb. Through its 6 S, Ta shares edges with 6 Ta, and corners with 3 Cu. Through its 6 S, Nb shares a face with 1 Cu, edges with 6 Nb, and corners with 6 Cu.", "The strongest bonds, judged by their lengths, form layers, and the shortest contact between those is S–S at 3.61 Å.", "Weak moments appear on a coarse mesh of k-points, but the finest leaves only a net 0.12 μB in its cell of 7 atoms, which counts as a trace."]}, "run_times": {"relaxation_and_ground_state": ["r²SCAN+rVV10 single point, 7 runs (7 atoms): from 10 s (324 k-points, light settings) to 16 s (324 k-points, spin-polarised, light settings) on 4 vCPUs, summing to 94 s.", "r²SCAN+rVV10 single point, 3 runs (14 atoms, spin-polarised, light settings): from 14 s to 20 s (both of those: 144 k-points) on 16 vCPUs (AMD EPYC), summing to 54 s.", "r²SCAN+rVV10 relaxation, 2 runs (7 atoms, spin-polarised): 18 s (363 k-points, 8 steps) and 40 s (900 k-points, 5 steps) on 16 vCPUs (AMD EPYC).", "r²SCAN+rVV10 single point with band energies (7 atoms, 432 k-points, bands at 192 k-points): 10 s on 16 vCPUs (AMD EPYC).", "r²SCAN+rVV10 single point with density of states (7 atoms, 225 k-points, 1,800-point k-mesh for the density of states): 10 s on 16 vCPUs (AMD EPYC).", "r²SCAN+rVV10+SOC single point with density of states (7 atoms, 225 k-points, 1,800-point k-mesh for the density of states): 19 s on 16 vCPUs (AMD EPYC).", "Together these used 47 vCPU-minutes."]}}